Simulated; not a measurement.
{"material": "Pd₃In₇ with Co on 3 of 6 Pd sites", "family": "alloyed compounds of solder joints and wire bonds", "design": {"compound": "Pd3In7", "pad_additive": "Co", "pad_percent": 50, "solder_additive": "none", "solder_percent": 30}, "method": "r²SCAN with PAW at 550 eV and 0.25 eV of Methfessel–Paxton smearing, on a k-mesh that stands for a block about 54 Å wide (80 Å for cells of up to eight atoms). The cell and atoms are relaxed within their starting symmetry, from a measured structure or a listed one that a learned potential may have relaxed. Additives sit where the learned potential PET-MAD, by relaxing candidates, finds them lowest. The elements and rivals were relaxed beforehand in the same way. Where a crystal has no moments and its bands overlap by under 0.4 eV, its gap is given too, in r²SCAN and HSE06, without spin–orbit coupling.", "check_against_measurements": {"summary": "For plain compounds the change of volume passed its check against diffraction, where differences between two missed by 1.6 percentage points (root mean square, 106 crystals), or 2.1 for those of Fe and Co (19). So did an additive's effect on it in alloys without Fe or Co, missing by 0.8 in 10 series. The heat was compared with calorimetry on 52 crystals, and on 11 additions, whose effects it missed by 3.7 kJ for each mole of atoms, against a bar of 2.5, and the energy above rivals is unchecked.", "properties": {"change of volume": {"bar": "missed, with an error in an additive's effect of 1.01 percentage points in alloys with Fe or Co, the only ones that missed, against a bar of 1 and 1.7 for predicting no change", "least_change_taken_as_resolved": "2.2 percentage points"}, "heat of reaction": {"bar": "missed, with an error in a change of 11 kJ for each mole of atoms, against a bar of 8 and 27 for predicting no change", "least_change_taken_as_resolved": "11.1 kJ/mol of atoms"}}}, "no_result": "The electrons did not reach self-consistency.", "run_times": ["search of arrangements with the learned potential PET-MAD (20 atoms): 46 s on 16 vCPUs (Intel Xeon).", "a step, with no result: 1,071 s on 16 vCPUs (AMD EPYC)."]}